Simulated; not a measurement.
{"fragment": "CH3N(CH3)CH2C(CH3)O", "formula": "C5H11NO", "face": "θ-CuAl₂(001)", "about": "Part of a network of reactions for the thermal atomic layer deposition of CuAl2 on itself. The slab was cut from the crystal at rev-vdW-DF2's lattice (a = 6.044, c = 4.870 Å), and is 7.1 Å thick, with its lowest 55% of atoms held and Al outermost. In rev-vdW-DF2 it had the lowest surface energy of 29 endings of 9 low-index faces that aren't polar, each in its smallest cell, at chemical potentials midway between those of the film's equilibria with its two neighbouring solids. In rev-vdW-DF2's tests of this slab with Cl, CO and an adatom, a finer k-mesh than the energies' moved an energy of adsorption by up to 0.07 eV (5.8%), a wider cell (where the site was the same) by 0.02 eV (1.8%), and more held layers by 0.10 eV (8.0%), where the percentages are of those energies' mean size. The film is taken to be this form of the crystal, though it may grow in another, or be amorphous.", "method": "Plane-wave PAW DFT. rev-vdW-DF2 made the structures and vibrations, from starts that learned potentials proposed, and r²SCAN+rVV10, optB88-vdW and RPBE are single points on those structures. optB88-vdW is close kin to rev-vdW-DF2, so their agreement shows little, and RPBE has no dispersion, so it binds large fragments too weakly. A star marks what is adsorbed. Each fragment is alone in its cell on a clean face, where a film that grows is crowded and rough. Energies are electronic, with no zero-point energy unless they say so. The slab is Al64Cu24, with its lowest 48 atoms held, in a cell of 1.46 nm² by 25 Å, with a dipole correction. Its k-mesh is 3×3 for structures and 3×3 for energies, which are extrapolated from a Gaussian smearing of 0.2 eV. Each energy had a search for lower electronic states. rev-vdW-DF2's also tested for a magnet, and the other methods have spin only where it found one. Free molecules and solids were relaxed in rev-vdW-DF2 too, in cells and meshes of their own, and each method has one cutoff for them and the slab. Atoms count as bonded within 1.22 times the sum of their covalent radii plus 0.1 Å, and hollows of different stacking aren't told apart. Wavenumbers are with the slab held still, so by the reduced mass the stretch of a bond to one of its atoms is too low, by up to about half where that atom is much the lighter.", "search": "The learned potential PET-MAD relaxed 112 starts, which were made by docking it at random sites. It then tried 96 changes to the lowest. Another learned potential relaxed 144 more starts. DFT relaxed 3 of the proposed structures.", "known_errors": ["Against 9 binding energies of H, O and small molecules on Ru, Rh and Ir, derived from measurements, the mean absolute error was 0.33 eV (29% of the mean size) in rev-vdW-DF2, 0.49 (43%) in r²SCAN+rVV10, 0.33 (29%) in optB88-vdW and 0.29 (25%) in RPBE. In rev-vdW-DF2, all of them were too strong. RPBE's error is mostly that of NH₃ and two alkanes, which it binds too weakly or not at all. In rev-vdW-DF2, 7 differences between them of over 0.2 eV (0.61 on average) were 25% off, and 100% had the right sign. So rev-vdW-DF2 missed our pass mark (0.2 eV and 25%, with differences under 50% off and 85% right in sign). Trends between faces are barely tested. No measured case had a halogen, a precursor or a large ligand, or was on Mo or a compound.", "A random 75 early fragments were searched again, about three times as hard and from another seed. In rev-vdW-DF2 that found a state over 0.1 eV lower (3% of a mean formation energy) in 6 of them, by at most 0.8 eV. The larger ones among them had had about 50 to 65 starts on PET-MAD, where later ones have 112."], "adsorption_energy_eV": {"reaction": "CH3N(CH3)CH2C(CH3)O(g) → CH3N(CH3)CH2C(CH3)O*", "rev-vdW-DF2": -2.92, "r²SCAN+rVV10": -3.22, "optB88-vdW": -3.08, "RPBE": -1.4, "range": "1.82 eV, 69% of their mean size (0.30 eV without RPBE)", "signs": "agree"}, "formation_energy_eV": {"reaction": "5 CH4(g) + H2O(g) + NH3(g) → CH3N(CH3)CH2C(CH3)O* + 7 H2(g)", "rev-vdW-DF2": 2.5, "r²SCAN+rVV10": 2.89, "optB88-vdW": 2.26, "RPBE": 4.97, "range": "2.71 eV, 86% of their mean size (0.63 eV without RPBE)", "signs": "agree"}, "desorption": {"about": "Whole, by detailed balance with an ideal gas, assuming that every collision sticks with no barrier, on 15 sites a nm². It may react sooner. The adsorbate's atoms vibrate harmonically on a rigid slab, with imaginary modes and those under 50 cm⁻¹ raised to that, which understates the entropy of what is loosely bound.", "°C": [200, 300, 400], "rev-vdW-DF2_zero_point_change_on_adsorbing_eV": 0.08, "free_energy_of_adsorption_at_10_Pa_eV": {"rev-vdW-DF2": [-1.29, -0.96, -0.63], "r²SCAN+rVV10": [-1.59, -1.26, -0.93], "optB88-vdW": [-1.45, -1.12, -0.8], "RPBE": [0.23, 0.56, 0.88]}, "log10_rate_constant_per_s": {"rev-vdW-DF2": [-9.8, -4.6, -0.9], "r²SCAN+rVV10": [-13.0, -7.2, -3.2], "optB88-vdW": [-11.5, -6.0, -2.1], "RPBE": [6.3, 8.8, 10.4], "range": [19.3, 16.0, 13.6], "range_without_RPBE": [3.2, 2.6, 2.3]}}, "in_rev-vdW-DF2": {"bonded": "C to 1 Al; O to 2 Al; N to 1 Al", "bonds_to_the_slab_Å": {"C5–Al(s)": [2.08], "O6–Al(s)": [1.85, 1.93], "N10–Al(s)": [2.14]}, "own_bonds_Å": {"C1–C5": 1.52, "C5–O6": 1.51, "C5–C7": 1.55, "C7–N10": 1.5, "N10–C11": 1.48, "N10–C15": 1.49}, "bader_charge_e": -1.75, "bader_charges_e": {"C1": 0.01, "C5": -0.19, "O6": -1.43, "C7": 0.27, "N10": -1.1, "C11": 0.29, "C15": 0.27}, "work_function_eV": {"clean": 4.06, "with_it": 3.25}, "largest_move_of_a_slab_atom_Å": 0.68, "wavenumbers_cm-1": "71 105 116 145 198 222 237 246 248 273 310 356 372 448 454 486 533 654 720 828 898 927 972 998 1009 1076 1079 1113 1150 1165 1217 1265 1336 1349 1382 1409 1418 1420 1426 1427 1441 1446 1460 2880 2886 2907 2923 2943 2956 2985 2985 3005 3028 3067", "poses_and_their_eV_above_it_on_the_structures_mesh": [["C to 1 Al; O to 2 Al; N to 1 Al", 0.0], ["C to 1 Al; O to 2 Al; N to 1 Al", 0.17], ["C to 1 Al; O to 1 Al; N to 1 Al", 0.33]], "structure_Å": "C1 0.00 0.00 2.78; H2 0.61 -0.61 3.47; H3 0.68 0.63 2.18; H4 -0.62 0.68 3.39; C5 -0.90 -0.86 1.90; O6 -0.02 -1.81 1.13; C7 -1.82 -1.74 2.78; H8 -2.88 -1.53 2.56; H9 -1.66 -1.54 3.86; N10 -1.61 -3.20 2.54; C11 -2.78 -3.93 3.07; H12 -2.65 -5.01 2.90; H13 -2.88 -3.74 4.15; H14 -3.70 -3.60 2.56; C15 -0.41 -3.70 3.25; H16 -0.54 -3.58 4.34; H17 -0.27 -4.76 3.01; H18 0.48 -3.14 2.93; Al(s) -1.86 0.09 0.31; Al(s) -1.18 -3.19 0.44; Al(s) 1.01 -1.04 -0.19"}, "run_times": ["a search for a fragment's poses with the learned potential PET-MAD (106 atoms): 756 s on 16 vCPUs (AMD EPYC).", "relaxations with a learned potential, and not DFT (106 atoms): 40 s on one shared H100.", "rev-vdW-DF2 relaxation of a slab, 4 runs (88 to 106 atoms): 45 to 207 s each on 16 vCPUs (AMD EPYC).", "rev-vdW-DF2 single point on a slab, with a search for lower electronic states, 3 runs (88 to 106 atoms): 29 to 282 s each on 16 vCPUs (AMD EPYC).", "r²SCAN+rVV10 single point on a slab, with a search for lower electronic states, 2 runs (88 to 106 atoms): 112 to 156 s each on 16 vCPUs (AMD EPYC).", "optB88-vdW single point on a slab, with a search for lower electronic states, 2 runs (88 to 106 atoms): 32 to 46 s each on 16 vCPUs (AMD EPYC).", "RPBE single point on a slab, with a search for lower electronic states, 2 runs (88 to 106 atoms): 34 to 36 s each on 16 vCPUs (AMD EPYC).", "rev-vdW-DF2 force constants of an adsorbate by finite differences in the DFT code, 3 runs (106 atoms): 860 to 3,440 s each on 16 vCPUs (AMD EPYC, Intel Xeon)."]}